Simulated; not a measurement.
{"formula": "Ca6N2Se3", "space_group": "R-3c", "property": "relaxed structure and formation energy", "method": {"name": "r²SCAN", "program": "dft", "known_error": "On compounds other than oxides and halides in our tests, it missed measured formation enthalpies by 0.06 eV per atom and volumes by 1.6% on average. Its competing phases and elements may have used any of our builds. Put on one zero, their energies agreed within 0.13 meV per atom in nine of ten, but about one magnetic run in fifty ended in another state."}, "notes": ["A learned potential took the relaxation's first steps, and DFT finished it. No distortion of lower symmetry was looked for, except any that an order of spins or orbitals brings, so the crystal may be unstable against one.", "The hull is built from a list of measured and predicted phases of these elements, in the same method. Most of those were relaxed by a learned potential and then loosely by DFT, which in a few left the potential's cell as it was.", "A label such as N1 counts that element's sites, in the structure's order.", "The formation energy is relative to fcc Ca, N₂ molecules and trigonal Se.", "Our list of phases has no other structure of this formula, so none was compared.", "The gap in r²SCAN is typically 20 to 30% too narrow, by our tests."], "structure": {"cell": {"a": 11.372, "c": 12.855}, "sites": [["Ca", "36f", 0.0219, 0.1667, 0.3822], ["N", "6a", 0, 0, 0.25], ["N", "6b", 0, 0, 0], ["Se", "18e", 0.3741, 0, 0.25]], "relaxed_in": "r²SCAN", "before_relaxation": {"source": "a guess, made by putting other elements into another crystal's structure, and relaxing or resizing it with learned potentials", "space_group": "R-3c", "cell": {"a": 11.392, "c": 12.839}, "sites": [["Ca", "36f", 0.0213, 0.1663, 0.3818], ["N", "6a", 0, 0, 0.25], ["N", "6b", 0, 0, 0], ["Se", "18e", 0.3752, 0, 0.25]]}}, "values": {"formation_energy_eV_per_atom": -1.735, "energy_above_hull_meV_per_atom": 0, "cohesive_energy_eV_per_atom": 4.43, "band_gap_eV": 2.28, "gap_is_direct": true, "least_direct_gap_eV": 2.28, "density_g_per_cm3": 3.5, "volume_Å3_per_atom": 21.81, "magnetic_order": "none", "dimensions_of_bonding": 3, "is_polar": false, "nearest_neighbours_Å": {"Ca–N": 2.34, "Ca–Se": 3.02}, "neighbours": {"Ca": "2 N at 2.34 and 2.46 Å (84° apart), 4 Se (1 at 3.02, 1 at 3.12 and 2 at 3.15 Å) and 2 Ca at 3.09 Å [CaN₂Se₄ octahedron, angles 83 to 104°]", "N1": "6 Ca at 2.46 Å", "N2": "6 Ca at 2.34 Å", "Se": "8 Ca (2 at 3.02, 2 at 3.12 and 4 at 3.15 Å)"}, "lowest_mixture_of_other_formulas": [{"formula": "CaSe", "space_group": "Fm-3m", "share_of_atoms": 0.545, "formation_energy_eV_per_atom": -2.324, "structure_is_from": "the Materials Project"}, {"formula": "Ca3N2", "space_group": "Ia-3", "share_of_atoms": 0.455, "formation_energy_eV_per_atom": -0.953, "structure_is_from": "the Materials Project"}], "energy_above_that_mixture_meV_per_atom": -34}, "notes_on_the_results": {"notes": ["Through its 2 N and 4 Se, Ca shares faces with 5 Ca, edges with 4 Ca, and corners with 15 Ca (Ca–N/Se–Ca 115 to 180°).", "The relaxed crystal is itself among the listed phases, one built by analogy with a form of Ca₆N₂Te₃.", "No moments survive from a start with parallel spins.", "The band gap is direct, at Γ."]}, "run_times": {"relaxation_and_ground_state": ["The learned potential PET-MAD, first guess at the structure, which DFT may not use (22 atoms): 13 s on 4 vCPUs (AMD EPYC).", "r²SCAN single point, 2 runs (22 atoms): 27 s (3×3×3 k-mesh, spin-polarised) and 28 s (108 k-points) on 4 vCPUs (AMD EPYC).", "r²SCAN relaxation (22 atoms, 3×3×3 k-mesh, 5 steps): 14 s on 16 vCPUs (AMD EPYC).", "r²SCAN single point with band energies (22 atoms, 3×3×3 k-mesh, bands at 23 k-points): 12 s on 16 vCPUs (AMD EPYC).", "r²SCAN single point with band energies (22 atoms, 3×3×3 k-mesh, bands at 3 k-points): 9 s on 4 vCPUs (AMD EPYC).", "Together these used 12 vCPU-minutes."]}}